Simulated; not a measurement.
{"formula": "HfV6Ga6", "space_group": "Immm", "property": "relaxed structure and formation energy", "method": {"name": "r²SCAN", "program": "dft", "known_error": "On magnetic metals in our tests, it missed measured formation enthalpies by 0.08 eV per atom and volumes by 2% on average. Its competing phases and elements may have used any of our builds. Put on one zero, their energies agreed within 0.13 meV per atom in nine of ten, but about one magnetic run in fifty ended in another state."}, "notes": ["A learned potential took the relaxation's first steps, and DFT finished it. No distortion of lower symmetry was looked for, except any that an order of spins or orbitals brings, so the crystal may be unstable against one.", "The values with spin–orbit coupling rest on a further run, with no atom moved and the spins started along c. All the others leave it out.", "The hull is built from a list of measured and predicted phases of these elements, in the same method. Most of those were relaxed by a learned potential and then loosely by DFT, which in a few left the potential's cell as it was.", "In our tests the cohesive energies of 22 transition metals missed by 0.4 eV per atom on average, and a compound carries its elements' errors in proportion.", "The states at the Fermi level are averaged over about 0.1 eV.", "A label such as V1 counts that element's sites, in the structure's order.", "The formation energy is relative to hcp Hf, bcc V and α-Ga.", "Our list of phases has no other structure of this formula, so none was compared.", "r²SCAN can give a metal moments that are too large, or that the real one lacks, and can choose the wrong order."], "caution": "Some of these results are doubtful; see the notes after them.", "structure": {"cell": {"a": 5.156, "b": 8.824, "c": 8.859}, "sites": [["Hf", "2a", 0, 0, 0], ["V", "4j", 0.5, 0, 0.2428], ["V", "8k", 0.25, 0.25, 0.25], ["Ga", "4g", 0, 0.337, 0], ["Ga", "4h", 0, 0.3284, 0.5], ["Ga", "4i", 0, 0, 0.3139]], "relaxed_in": "r²SCAN", "before_relaxation": {"source": "a calculated one from the Alexandria database", "space_group": "Immm", "cell": {"a": 5.135, "b": 8.836, "c": 8.908}, "sites": [["Hf", "2a", 0, 0, 0], ["V", "4j", 0.5, 0, 0.242], ["V", "8k", 0.25, 0.25, 0.25], ["Ga", "4g", 0, 0.3385, 0], ["Ga", "4h", 0, 0.3276, 0.5], ["Ga", "4i", 0, 0, 0.315]]}}, "values": {"formation_energy_eV_per_atom": -0.278, "energy_above_hull_meV_per_atom": 91, "cohesive_energy_eV_per_atom": 4.23, "band_gap_eV": 0.0, "states_at_fermi_level_per_eV_per_atom": 0.55, "unenhanced_sommerfeld_coefficient_mJ_per_K2_per_mol_of_atoms": 1.3, "density_g_per_cm3": 7.44, "volume_Å3_per_atom": 15.5, "magnetic_order": "ferrimagnetic", "kind_of_order_is_decided_in_this_method": false, "net_moment_μB_per_formula_unit": 0.79, "formation_energy_with_spin_orbit_eV_per_atom": -0.278, "band_gap_with_spin_orbit_eV": 0.0, "states_at_fermi_level_with_spin_orbit_per_eV_per_atom": 0.55, "dimensions_of_bonding": 3, "is_polar": false, "nearest_neighbours_Å": {"V–V": 2.56, "V–Ga": 2.62, "Hf–Ga": 2.78}, "neighbours": {"Hf": "8 Ga (2 at 2.78, 2 at 2.97 and 4 at 2.99 Å) and 12 V (4 at 3.36 and 8 at 3.38 Å)", "V1": "4 V at 2.56 Å, 6 Ga (2 at 2.63, 2 at 2.65 and 2 at 2.69 Å) and 2 Hf at 3.36 Å [distorted icosahedron]", "V2": "4 V (2 at 2.56 and 2 at 2.58 Å), 6 Ga (2 at 2.62, 2 at 2.65 and 2 at 2.68 Å) and 2 Hf at 3.38 Å [distorted icosahedron]", "Ga1": "6 V (4 at 2.68 and 2 at 2.69 Å), 3 Ga (1 at 2.88 and 2 at 2.96 Å) and 1 Hf at 2.97 Å", "Ga2": "6 V (2 at 2.63 and 4 at 2.65 Å), 5 Ga (2 at 2.96, 1 at 3.03 and 2 at 3.33 Å) and 2 Hf at 2.99 Å", "Ga3": "6 V (4 at 2.62 and 2 at 2.65 Å), 1 Hf at 2.78 Å and 7 Ga (1 at 3.30, 2 at 3.33 and 4 at 3.38 Å)"}, "lowest_mixture_of_other_formulas": [{"formula": "HfV2Ga4", "space_group": "I4/mmm", "share_of_atoms": 0.538, "formation_energy_eV_per_atom": -0.441, "structure_is_from": "the Materials Project"}, {"formula": "V3Ga", "space_group": "Fm-3m", "share_of_atoms": 0.308, "formation_energy_eV_per_atom": -0.278, "structure_is_from": "our own calculations"}, {"formula": "VGa", "space_group": "P4/mmm", "share_of_atoms": 0.154, "formation_energy_eV_per_atom": -0.301, "structure_is_by_analogy": true}], "energy_above_that_mixture_meV_per_atom": 91}, "notes_on_the_results": {"notes": ["The magnetic order is undecided, since the lowest states are too close to rank with confidence."]}, "run_times": {"relaxation_and_ground_state": ["The learned potential PET-OMat, first guess at the structure, which DFT may not use (13 atoms): 8 s on 4 vCPUs (Intel Xeon).", "r²SCAN single point, 2 runs (13 atoms): 15 s (256 k-points, light settings) and 18 s (45 k-points, spin-polarised) on 4 vCPUs (AMD EPYC).", "r²SCAN single point, 12 runs: from 12 s to 69 s (both of those: 13 atoms, 256 k-points, spin-polarised, light settings) on 16 vCPUs, summing to 6.9 min.", "r²SCAN relaxation, 5 runs: from 12 s (13 atoms, 180 k-points, spin-polarised, 2 steps) to 89 s (26 atoms, 90 k-points, spin-polarised, 5 steps) on 16 vCPUs, summing to 3.3 min.", "r²SCAN single point, 6 runs (spin-polarised, light settings): from 62 s to 2.8 min (both of those: 13 atoms, 256 k-points) on 16 vCPUs, summing to 12 min.", "r²SCAN single point (13 atoms, 45 k-points, spin-polarised): 2.8 min on 4 vCPUs (AMD EPYC).", "r²SCAN single point with band energies (13 atoms, 500 k-points, bands at 228 k-points, spin-polarised): 46 s on 16 vCPUs (Intel Xeon).", "r²SCAN single point with density of states (13 atoms, 144 k-points, 1,152-point k-mesh for the density of states, spin-polarised): 20 s on 16 vCPUs (AMD EPYC).", "r²SCAN+SOC single point with density of states (13 atoms, 144 k-points, 1,152-point k-mesh for the density of states): 82 s on 16 vCPUs (AMD EPYC).", "Together these used 6.7 vCPU-hours."]}}